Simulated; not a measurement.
{"formula": "Sr3Ni2Zn4", "space_group": "C2/m", "property": "orbital make-up of the electronic states", "method": {"name": "r²SCAN, with Löwdin's projections of the states", "program": "our DFT code", "known_error": "In our tests on 61 crystals, our DFT code and VASP agreed within 0.05 eV on a centre and 1 point on a share nine times in ten, but another choice of orbitals often changes a share by 10 to 60% of itself, and typically moves a centre by 0.1 eV, or by 0.3 for an early metal's d and 0.7 for a metal's p."}, "notes": ["Our DFT code projects the states on free atoms' orbitals, made orthogonal by Löwdin's method, and our own script averages over energy, so counts and shares are approximate.", "A shell's centre is the mean energy of the middle 80% of its filled states, over all its element's atoms, and its marks are the means around their 10% and 90% points. Its count includes its share of the bonds, so a formally empty shell has one too.", "In our tests against measurement (in arXiv:1505.05245 and arXiv:2007.11150), r²SCAN put the d states of Zn and Cd 1.6 to 3.2 eV too high.", "Energies are from the Fermi level, and states are counted down to −12 eV, or −17 for Zn 3d. A shell may have gaps between its marks, so its centre is a mean and needn't be a level. Weight in a distant band can pull a mark far out, and the centre too.", "Densities of states are of both spins, and are converged to about 5%, except beside narrow peaks and in dips. Those at the Fermi level are averaged over about 0.1 eV, so beside a steep edge they take in its tail.", "The empty d shell of Sr is projected on for the shares, and not for the counts.", "The d shell of Sr is wide enough to take in part of the neighbours' states, so its weight at the Fermi level can be too high."], "caution": "Some of these results are doubtful; see the notes after them.", "structure": {"cell": {"a": 11.342, "b": 4.196, "c": 9.284, "beta": 111.04}, "sites": [["Sr", "2a", 0, 0, 0], ["Sr", "4i", 0.3919, 0, 0.3104], ["Ni", "4i", 0.3233, 0, 0.698], ["Zn", "4i", 0.1646, 0, 0.4311], ["Zn", "4i", 0.2741, 0, 0.9312]], "relaxed_in": "r²SCAN", "starting_structure": "a calculated one from the Alexandria database"}, "values": {"filled_shells": {"Ni 3d": {"electrons_per_atom": 9.2, "centre_eV": -1.4, "lower_mark_eV": -2.1, "upper_mark_eV": -0.9}, "Zn 3d": {"electrons_per_atom": 10.0, "centre_eV": -7.33, "lower_mark_eV": -7.7, "upper_mark_eV": -7.1}}, "states_at_the_fermi_level_per_eV_per_atom": 0.54, "mean_states_per_eV_per_atom_in_ranges_from_the_fermi_level": {"−1.5 to 0 eV": 1.23, "−0.3 to 0 eV": 0.6, "0 to 0.3 eV": 0.58, "0 to 1.5 eV": 0.61}, "shares_at_the_fermi_level_percent": {"Sr 4d": 37, "Ni 3d": 20, "Zn 3d": 1, "the rest": 42}, "states_at_the_fermi_level_per_eV_per_atom_of_its_element": {"Sr 4d": 0.61, "Ni 3d": 0.48, "Zn 3d": 0.008}}, "ground_state": {"method": "r²SCAN", "program": "our DFT code", "energy_above_hull_meV_per_atom": 79, "magnetic_order": "none"}, "notes_on_the_results": {"notes": ["Within 1.5 eV of the Fermi level the density of states, per eV and atom and averaged over about 0.1 eV, is highest (2.96) at −1.40 eV. It stays above half of that from −1.78 to −1.07 eV, which reaches beyond those 1.5 eV. Within 1.5 eV of the Fermi level it is lowest (0.48) at +1.30 eV.", "The rest of the states lies in shells that aren't named, such as most elements' outer s, or in no orbital, as between the atoms. At the Fermi level it is so large that the named shells are a poor description. Most metals' empty p shells aren't projected on, so their neighbours' counts and shares take in part of that weight."]}, "run_times": {"this_property": ["Our DFT code, r²SCAN single point with density of states, 2 runs (9 atoms, 10×10×10 k-mesh, 18×18×18 k-mesh for the density of states): 82 to 97 s each on 16 vCPUs (AMD EPYC).", "Of these, the runs added for the analysis of the shells (methods run: r²SCAN) used 22 vCPU-minutes.", "Of these, the runs added for the analysis of the Fermi level (methods run: r²SCAN) used 26 vCPU-minutes.", "A calculation may also rest on runs that weren't added for it."]}}